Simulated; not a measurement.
{"formula": "NbPd2Pt2", "space_group": "C2/m", "property": "optical response and colour of a metal", "method": {"name": "r²SCAN", "program": "dft", "known_error": "In our tests on 21 metals, its reflectance near 633 nm missed the measured one by 4 percentage points in the median, but by 19 to 28 in copper, TiN and AuAl₂, and in an earlier test by 38 in VN."}, "notes": ["The spectrum is that of independent particles, without local fields or spin–orbit coupling. The free electrons' damping isn't calculated, but taken as 0.1 eV. The transitions between bands are smeared by 0.1 eV, and their lifetimes, which would smooth peaks and dips, are left out.", "A reflectance is a flat surface's at normal incidence, and the colour is that of its mirror reflection in daylight. They and ε are means over polarisations. The film is free-standing and has that mean ε, and the sunlight is AM1.5G. The sphere is far smaller than the wavelength, and a value for a range is a mean over photon energy.", "The lowest plasmon is taken as the first energy at which ε₁ rises through zero with an ε₂ under 2, or under 5 if that zero is sharp."], "structure": {"cell": {"a": 8.856, "b": 3.907, "c": 6.242, "beta": 134.44}, "sites": [["Nb", "2a", 0, 0, 0], ["Pd", "4i", 0.2007, 0, 0.599], ["Pt", "4i", 0.3997, 0, 0.1944]], "relaxed_in": "r²SCAN", "starting_structure": "a calculated one from the Alexandria database"}, "values": {"unscreened_plasma_energy_of_free_electrons_eV": 3.75, "least_unscreened_plasma_energy_over_polarisations_eV": 3.54, "polarisation_of_plasmon_and_onset": "in the direction in which the crystal conducts best", "lowest_plasmon_eV": null, "interband_onset_eV": null, "reflectance_percent": {"450 nm": 65, "550 nm": 61, "633 nm": 59, "650 nm": 59}, "permittivity_at_633_nm": {"ε1": 12, "ε2": 37}, "interband_ε2": {"0.5 eV": 85, "0.75 eV": 67, "1 eV": 47, "1.25 eV": 30, "1.5 eV": 23, "2 eV": 37, "3 eV": 26, "5 eV": 7.8}, "colour_CIELAB": {"L*": 82, "a*": 1, "b*": -3, "C*": 3}, "sunlight_absorbed_by_an_opaque_piece_percent": 38, "daylight_through_a_10_nm_film_percent": 11, "width_of_hyperbolic_range_eV": 0.0, "absorption_of_a_small_sphere_in_water_um2_per_um3": {"400 to 700 nm": 7.6, "700 to 1350 nm": 4.0}, "mean_interband_ε2_from_800_to_2500_nm": 48}, "ground_state": {"method": "r²SCAN", "program": "dft", "energy_above_hull_meV_per_atom": 65, "magnetic_order": "none"}, "notes_on_the_results": {"notes": ["The free electrons' plasma energy is 3.75 eV (4.0 at 11° from c, 3.7 along b and 3.5 at 33° from a). The plasmon is given for light polarised in the direction in which the crystal conducts best. That polarisation's ε₁ first rises through zero at 1.38 eV, but with an ε₂ of 23 that is too damped to count as a plasmon. That polarisation has no plasmon up to 24 eV.", "Up to 8 eV, the mean ε₂ of the transitions between bands has a local peak of 37 at 2.1 eV. For light polarised in the direction in which the crystal conducts best, the ε₂ of the transitions between bands is already over 1 at 0.3 eV, the lowest energy that is looked at, so no onset is given.", "At 633 nm, depending on the polarisation, the reflectance runs from 58 to 61%, a contrast of 3 points.", "Between 0.5 and 5 eV, a small sphere of it in water absorbs with its most prominent peak at 1.40 eV, where its cross-section for each volume is 5.5 μm² per μm³ and ε is 0.54 + 24i for the polarisation that absorbs most. By 5 eV that cross-section has risen further, to 62. The sphere's plasmon needs ε₁ near −3.5 and a small ε₂.", "From 2.20 eV to 2.76 eV, ε₁ is negative for one polarisation and positive for another, and that is the widest of several such stretches. But to count as hyperbolic it has to be larger in size than ε₂ in both, and no such range is 0.05 eV wide. Within that stretch it comes nearest at 2.60 eV, where ε is −4.4 + 36i perpendicular to the ab plane and 4.2 + 36i along a."]}, "run_times": {"this_property": ["r²SCAN single point with independent-particle optics (5 atoms, 768 k-points, 384-point k-mesh for the optics, 93 bands, k·p interpolation between the k-points): 77 s on 4 vCPUs (Intel Xeon)."]}}